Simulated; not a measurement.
{"material": "OsB₂ on GaN(0001)", "family": "contacts to nitride semiconductors", "design": {"semiconductor": "GaN", "face": "(0001)", "contact": "OsB2"}, "name": "OsB₂ on GaN(0001)", "semiconductor": "GaN", "semiconductor_face": "(0001)", "contact": "OsB2", "contact_structure": "relaxed from COD 1510804", "contact_space_group": "Pmmn", "spin": "none, so any magnetic order is left out", "terminating_element": null, "segregated_element": null, "method": "Periodic cells of alternating semiconductor and contact, each with two interfaces and its own orientation of the contact, which takes the strain. The learned potential PET-MAD chose each cell's endings and arrangement. Our DFT code then relaxed all but the semiconductor's middle in r²SCAN (PAW, 480 eV). A barrier joins r²SCAN's Fermi level to the bulk's HSE06 band edges through the electrostatic potential in that middle, with spin–orbit coupling in the valence edge. It is the named face's, and the interface energy is the mean of that face's and the opposite one's. The interface energy is against the bulk semiconductor and the strained contact, whose strain energy is the learned potential's, at the chemical potentials given, which are in the middle of any range that is left free, and against the pure element for any added atoms. That with no reservoir has each cell at the potentials that favour it least, of those that the two crystals allow. A relaxation has settled once its forces are under 0.12 eV/Å and the next step promises under 0.03 eV, or once they are under 0.35 eV/Å and two steps have gained under 0.03 eV.", "check_against_measurements": {"summary": "This method failed its comparison with measurements on such contacts. Against published electron barriers of 13 contacts on GaN and AlN, it was 1.16 eV off (root mean square), though studies of n-type and p-type layers differ by more than that among themselves. Within one study, the difference between two contacts was 1.00 eV off, which is worse than the 0.42 eV of predicting none. AlGaN₂, BN, most compounds and interface energies are unchecked. That comparison came before the search was made to favour stoichiometric faces, and a rerun of most of its cases was still worse than predicting none. The calculated gaps of GaN and AlN are 3.15 and 5.61 eV, against a measured 3.43 (Liu et al., MRS Proceedings) and 6.02 (Physical Review B 82, 075208, 2010). So these values are this method's, and aren't known to be a real contact's.", "properties": {}}, "notes": ["on this polar face the barrier is rough, as the potential's slope in the semiconductor's middle is followed in a straight line to the face", "every interface is clean and at 0 K; the search lets the outer 3 to 4 Å of each crystal mix, which for a reactive metal can take up most or all of the contact, as that may be only 11 Å thick", "the search is short and can miss the lowest arrangement, and the barriers have no image lowering or band bending", "the k-mesh is shifted to leave out the zone's centre, so states at a band's very edge aren't sampled; a negative barrier means that the Fermi level lies in the band, and its size is rough", "VASP supplied the band edges' small steps from the k-mesh to the true extrema, and the spin–orbit shift", "in choosing the cells, any more or less N than a stoichiometric face has was priced at whichever end of the semiconductor's range of chemical potentials favours it least", "the search could add or remove outer atoms, so the element that meets the contact needn't be the one that usually ends this face"], "caution": "Some of these results are doubtful; see the notes after them.", "electron_barrier_eV": 0.46, "hole_barrier_eV": 2.69, "hse06_band_gap_eV": 3.15, "interface_energy_J_per_m2": 2.17, "interface_energy_with_no_reservoir_J_per_m2": 2.4, "values_are": "means over the cells", "cells_without_a_result": 0, "barrier_standard_error_eV": 0.21, "barrier_standard_error_is": "from these cells' scatter", "chemical_potentials_against_the_elements_eV": {"Ga": -0.65, "N": -0.65, "Os": -0.35, "B": -0.17}, "cells": [{"contact_face": "(011)", "contact_strains_percent": [2.7, -4.0], "area_angstrom2": 35.2, "formula": "B30Ga36N36Os16", "electron_barrier_eV": 0.4, "hole_barrier_eV": 2.75, "interface_energy_J_per_m2": 2.21, "rough_electron_barrier_at_the_opposite_face_eV": 0.94, "k_mesh": [6, 4, 1], "largest_force_eV_per_angstrom": 0.079, "relaxation_settled": true, "thickest_mixed_layer_angstrom": 0.0, "contact_atoms": 46, "contact_atoms_over_3.6_angstrom_from_the_semiconductors": 28, "structure_from_the_learned_potential": {"lattice_angstrom": [[0.0, 5.523, 0.0], [-6.377, 0.0, 0.0], [-3.221, 1.445, 35.629]], "species": ["B", "B", "B", "B", "B", "B", "Os", "Os", "Os", "Os", "B", "B", "B", "N", "N", "N", "N", "Ga", "Ga", "Ga", "Ga", "N", "N", "N", "N", "Ga", "Ga", "Ga", "Ga", "N", "N", "N", "N", "Ga", "Ga", "Ga", "Ga", "N", "N", "N", "N", "Ga", "Ga", "Ga", "Ga", "N", "N", "N", "N", "Ga", "Ga", "Ga", "Ga", "N", "N", "N", "N", "Ga", "Ga", "Ga", "Ga", "N", "N", "N", "N", "Ga", "Ga", "Ga", "Ga", "N", "N", "N", "N", "Ga", "Ga", "Ga", "Ga", "N", "N", "N", "Ga", "N", "Ga", "Ga", "Ga", "B", "B", "B", "Os", "Os", "Os", "Os", "B", "B", "B", "B", "B", "B", "B", "B", "Os", "Os", "Os", "Os", "B", "B", "B", "B", "B", "B", "B", "B", "Os", "Os", "Os", "Os", "B", "B"], "cartesian_positions_angstrom": [[-2.666, 0.084, -14.994], [-2.648, 2.812, -14.985], [-1.49, 1.461, -14.458], [-1.463, 4.2, -14.43], [-4.095, 0.151, -13.74], [-4.019, 2.668, -13.736], [-5.814, 1.417, -13.573], [-5.674, 4.194, -13.537], [-2.114, 0.085, -12.971], [-2.021, 2.833, -12.915], [-3.647, 4.189, -12.86], [-5.224, 2.746, -12.054], [-6.288, 0.048, -12.006], [-1.643, 2.768, -10.767], [-3.082, 0.004, -10.76], [-4.856, 2.759, -10.659], [-6.332, 0.007, -10.572], [-3.189, 1.806, -10.117], [-4.671, 4.628, -10.064], [-1.596, 4.554, -10.037], [-0.108, 1.862, -10.004], [-3.199, 1.843, -8.138], [-4.753, 4.605, -8.114], [-0.021, 1.848, -8.081], [-1.58, 4.594, -8.09], [-4.781, 2.763, -7.466], [-6.361, 5.515, -7.46], [-3.171, 0.011, -7.458], [-1.618, 2.762, -7.438], [-3.184, 0.004, -5.512], [-4.783, 2.762, -5.518], [0.007, -0.002, -5.514], [-1.6, 2.76, -5.501], [-4.777, 4.602, -4.866], [0.001, 1.84, -4.867], [-1.59, 4.605, -4.864], [-3.192, 1.841, -4.86], [-4.783, 4.602, -2.917], [0.0, 1.841, -2.917], [-1.594, 4.602, -2.917], [-3.188, 1.841, -2.917], [-3.188, 0.0, -2.277], [-4.783, 2.761, -2.277], [0.0, 0.0, -2.277], [-1.594, 2.761, -2.277], [-3.188, 0.0, -0.32], [-4.783, 2.761, -0.32], [0.0, 0.0, -0.32], [-1.594, 2.761, -0.32], [-4.783, 4.602, 0.32], [0.0, 1.841, 0.32], [-1.594, 4.602, 0.32], [-3.188, 1.841, 0.32], [-4.783, 4.602, 2.277], [0.0, 1.841, 2.277], [-1.594, 4.602, 2.277], [-3.188, 1.841, 2.277], [-3.188, 0.0, 2.917], [-4.783, 2.761, 2.917], [0.0, 0.0, 2.917], [-1.594, 2.761, 2.917], [-3.19, -0.005, 4.892], [-4.792, 2.763, 4.883], [0.002, 0.001, 4.875], [-1.59, 2.759, 4.88], [-4.793, 4.602, 5.508], [-0.002, 1.833, 5.506], [-1.582, 4.6, 5.494], [-3.192, 1.849, 5.49], [-1.561, 4.598, 7.464], [-3.198, 1.858, 7.447], [-0.008, 1.82, 7.487], [-4.806, 4.604, 7.495], [-0.008, 0.009, 8.124], [-3.17, 0.001, 8.005], [-4.8, 2.75, 8.087], [-1.597, 2.758, 8.084], [-3.145, -0.01, 9.913], [-1.621, 2.745, 10.017], [-4.82, 2.743, 10.062], [-4.637, 4.576, 10.656], [-0.034, -0.011, 10.296], [-3.203, 1.78, 10.641], [-1.705, 4.511, 10.77], [-0.071, 2.083, 10.946], [-6.274, 0.076, 11.866], [-2.697, 4.294, 12.777], [-2.683, 1.523, 12.768], [-4.282, 2.887, 13.029], [-4.346, 0.129, 13.039], [-0.604, 1.522, 13.433], [-0.66, 4.337, 13.482], [-2.266, 2.903, 13.82], [-2.305, 0.164, 13.837], [-4.932, 1.522, 14.54], [-4.94, 4.279, 14.534], [-3.716, 2.897, 15.065], [-3.712, 0.139, 15.086], [-6.33, 1.507, 15.655], [-6.326, 4.254, 15.658], [-1.61, 2.862, 15.998], [-1.582, 0.102, 15.977], [-4.332, 4.278, 16.623], [-4.338, 1.52, 16.628], [-5.999, 2.888, 16.901], [-5.99, 0.127, 16.906], [-2.2, 4.261, 17.568], [-2.202, 1.489, 17.574], [-1.028, 2.873, 18.092], [-1.029, 0.115, 18.086], [-3.613, 4.273, 18.767], [-3.622, 1.497, 18.771], [-5.296, 2.893, 19.05], [-5.306, 0.129, 19.073], [-1.601, 4.249, 19.662], [-1.628, 1.498, 19.678], [-3.3, 2.893, 19.957], [-3.297, 0.112, 20.0]]}, "structure_relaxed_in_r2scan": {"lattice_angstrom": [[0.0, 5.523, 0.0], [-6.377, 0.0, 0.0], [-3.082, 1.413, 35.678]], "species": ["B", "B", "B", "B", "B", "B", "Os", "Os", "Os", "Os", "B", "B", "B", "N", "N", "N", "N", "Ga", "Ga", "Ga", "Ga", "N", "N", "N", "N", "Ga", "Ga", "Ga", "Ga", "N", "N", "N", "N", "Ga", "Ga", "Ga", "Ga", "N", "N", "N", "N", "Ga", "Ga", "Ga", "Ga", "N", "N", "N", "N", "Ga", "Ga", "Ga", "Ga", "N", "N", "N", "N", "Ga", "Ga", "Ga", "Ga", "N", "N", "N", "N", "Ga", "Ga", "Ga", "Ga", "N", "N", "N", "N", "Ga", "Ga", "Ga", "Ga", "N", "N", "N", "Ga", "N", "Ga", "Ga", "Ga", "B", "B", "B", "Os", "Os", "Os", "Os", "B", "B", "B", "B", "B", "B", "B", "B", "Os", "Os", "Os", "Os", "B", "B", "B", "B", "B", "B", "B", "B", "Os", "Os", "Os", "Os", "B", "B"], "cartesian_positions_angstrom": [[-2.78, 0.077, -14.993], [-2.716, 2.809, -14.971], [-1.592, 1.431, -14.485], [-1.535, 4.228, -14.445], [-4.206, 0.148, -13.662], [-4.088, 2.598, -13.688], [-5.919, 1.42, -13.562], [-5.731, 4.156, -13.601], [-2.272, 0.1, -12.967], [-1.97, 2.838, -12.934], [-3.736, 4.134, -12.849], [-5.138, 2.737, -12.089], [-6.321, 0.063, -12.04], [-1.633, 2.769, -10.731], [-3.081, 0.008, -10.73], [-4.84, 2.76, -10.663], [-6.326, 0.004, -10.604], [-3.177, 1.814, -10.108], [-4.67, 4.631, -10.06], [-1.587, 4.558, -10.042], [-0.09, 1.865, -10.016], [-3.194, 1.844, -8.119], [-4.752, 4.608, -8.11], [-0.009, 1.846, -8.078], [-1.572, 4.598, -8.081], [-4.776, 2.763, -7.468], [-6.356, 5.518, -7.462], [-3.166, 0.01, -7.462], [-1.607, 2.761, -7.448], [-3.181, 0.004, -5.506], [-4.78, 2.765, -5.511], [0.011, 0.001, -5.508], [-1.595, 2.762, -5.498], [-4.774, 4.605, -4.871], [0.004, 1.843, -4.873], [-1.587, 4.606, -4.872], [-3.189, 1.843, -4.868], [-4.783, 4.602, -2.917], [0.0, 1.841, -2.917], [-1.594, 4.602, -2.917], [-3.188, 1.841, -2.917], [-3.188, 0.0, -2.277], [-4.783, 2.761, -2.277], [0.0, 0.0, -2.277], [-1.594, 2.761, -2.277], [-3.188, 0.0, -0.32], [-4.783, 2.761, -0.32], [0.0, 0.0, -0.32], [-1.594, 2.761, -0.32], [-4.783, 4.602, 0.32], [0.0, 1.841, 0.32], [-1.594, 4.602, 0.32], [-3.188, 1.841, 0.32], [-4.783, 4.602, 2.277], [0.0, 1.841, 2.277], [-1.594, 4.602, 2.277], [-3.188, 1.841, 2.277], [-3.188, 0.0, 2.917], [-4.783, 2.761, 2.917], [0.0, 0.0, 2.917], [-1.594, 2.761, 2.917], [-3.19, 0.01, 4.882], [-4.791, 2.779, 4.875], [0.005, 0.016, 4.864], [-1.587, 2.774, 4.875], [-4.794, 4.619, 5.514], [0.002, 1.845, 5.513], [-1.579, 4.62, 5.497], [-3.192, 1.865, 5.493], [-1.56, 4.632, 7.451], [-3.195, 1.885, 7.437], [0.001, 1.839, 7.479], [-4.805, 4.632, 7.484], [-0.007, 0.028, 8.162], [-3.17, 0.03, 8.02], [-4.795, 2.78, 8.104], [-1.589, 2.788, 8.071], [-3.157, 0.045, 9.916], [-1.611, 2.8, 9.978], [-4.81, 2.795, 10.052], [-4.625, 4.623, 10.7], [-0.073, 0.015, 10.276], [-3.177, 1.84, 10.672], [-1.748, 4.541, 10.772], [-0.072, 2.126, 10.919], [-6.265, 0.078, 11.838], [-2.711, 4.224, 12.793], [-2.68, 1.481, 12.714], [-4.269, 2.811, 13.1], [-4.467, 0.031, 13.096], [-0.57, 1.457, 13.348], [-0.698, 4.266, 13.611], [-2.266, 2.818, 13.832], [-2.34, 0.115, 13.844], [-4.962, 1.456, 14.609], [-4.956, 4.184, 14.604], [-3.745, 2.826, 15.111], [-3.738, 0.097, 15.14], [-6.359, 1.455, 15.703], [-6.359, 4.217, 15.721], [-1.631, 2.824, 16.041], [-1.624, 0.065, 16.047], [-4.352, 4.219, 16.684], [-4.364, 1.457, 16.699], [-6.021, 2.831, 16.955], [-6.02, 0.078, 16.956], [-2.193, 4.214, 17.621], [-2.194, 1.452, 17.645], [-1.018, 2.824, 18.14], [-1.022, 0.08, 18.145], [-3.584, 4.23, 18.822], [-3.603, 1.46, 18.819], [-5.262, 2.855, 19.086], [-5.272, 0.094, 19.103], [-1.569, 4.196, 19.71], [-1.621, 1.455, 19.76], [-3.29, 2.842, 20.001], [-3.283, 0.078, 20.028]]}}, {"contact_face": "(010)", "contact_strains_percent": [-2.2, -4.0], "area_angstrom2": 44.0, "formula": "B47Ga45N45Os20", "electron_barrier_eV": 0.13, "hole_barrier_eV": 3.02, "interface_energy_J_per_m2": 2.25, "rough_electron_barrier_at_the_opposite_face_eV": 0.43, "k_mesh": [6, 4, 1], "largest_force_eV_per_angstrom": 0.094, "relaxation_settled": true, "thickest_mixed_layer_angstrom": 0.0, "contact_atoms": 67, "contact_atoms_over_3.6_angstrom_from_the_semiconductors": 44, "structure_from_the_learned_potential": {"lattice_angstrom": [[0.0, 5.523, 0.0], [-7.971, -2.761, 0.0], [-3.852, 0.204, 36.744]], "species": ["B", "B", "B", "B", "B", "B", "B", "B", "Os", "Os", "Os", "Os", "B", "B", "B", "B", "B", "B", "B", "B", "B", "N", "N", "N", "N", "N", "Ga", "Ga", "Ga", "Ga", "Ga", "N", "N", "N", "N", "N", "Ga", "Ga", "Ga", "Ga", "Ga", "N", "N", "N", "N", "N", "Ga", "Ga", "Ga", "Ga", "Ga", "N", "N", "N", "N", "N", "Ga", "Ga", "Ga", "Ga", "Ga", "N", "N", "N", "N", "N", "Ga", "Ga", "Ga", "Ga", "Ga", "N", "N", "N", "N", "N", "Ga", "Ga", "Ga", "Ga", "Ga", "N", "N", "N", "N", "N", "Ga", "Ga", "Ga", "Ga", "Ga", "N", "Ga", "N", "N", "Ga", "N", "Ga", "N", "Ga", "Ga", "Ga", "N", "N", "Ga", "N", "N", "N", "Ga", "Ga", "Ga", "B", "B", "B", "B", "B", "B", "Os", "Os", "Os", "Os", "B", "B", "B", "B", "B", "B", "B", "B", "Os", "Os", "Os", "Os", "B", "B", "B", "B", "B", "B", "B", "B", "Os", "Os", "Os", "Os", "B", "B", "B", "B", "B", "B", "B", "B", "Os", "Os", "Os", "Os"], "cartesian_positions_angstrom": [[-6.636, -0.015, -15.284], [-2.652, -0.012, -15.264], [-6.673, 2.746, -15.268], [-2.685, 2.75, -15.248], [-5.572, 1.366, -14.753], [-5.57, -1.397, -14.752], [-1.59, 4.139, -14.707], [-1.589, 1.361, -14.703], [-3.548, 4.135, -13.858], [-7.515, 1.366, -13.863], [-3.549, 1.366, -13.861], [-7.514, -1.39, -13.86], [-5.556, 1.371, -13.003], [-5.561, -1.414, -13.002], [-1.562, 4.172, -12.914], [-1.564, 1.35, -12.901], [-6.418, -0.015, -12.281], [-2.66, 0.002, -12.256], [-0.51, 0.0, -12.229], [-4.752, 2.744, -12.226], [-1.57, 2.766, -11.999], [-3.11, -0.005, -10.786], [-0.066, -0.006, -10.768], [-6.429, -0.008, -10.744], [-4.721, 2.753, -10.718], [-1.591, 2.771, -10.543], [-4.752, -0.898, -10.146], [-6.402, 1.85, -10.136], [-3.192, 1.788, -10.016], [-7.949, -0.966, -10.017], [-1.593, 4.609, -9.941], [-4.769, -0.905, -8.176], [-6.385, 1.853, -8.171], [-3.191, 1.828, -8.093], [-7.96, -0.932, -8.093], [-1.592, 4.606, -8.038], [-4.792, 2.776, -7.487], [-6.36, 0.013, -7.482], [-1.59, 2.747, -7.435], [-3.203, -0.003, -7.425], [-7.952, 2.758, -7.426], [-6.37, 0.005, -5.536], [-3.194, -0.002, -5.498], [-4.786, 2.766, -5.538], [0.008, -0.002, -5.499], [-1.593, 2.756, -5.503], [0.008, 1.845, -4.861], [-4.788, -0.923, -4.861], [-6.368, 1.84, -4.861], [-1.592, 4.601, -4.858], [-3.194, 1.845, -4.862], [0.0, 1.841, -2.917], [-4.783, -0.92, -2.917], [-6.377, 1.841, -2.917], [-1.594, 4.602, -2.917], [-3.188, 1.841, -2.917], [-6.377, 0.0, -2.277], [-3.188, 0.0, -2.277], [-4.783, 2.761, -2.277], [0.0, 0.0, -2.277], [-1.594, 2.761, -2.277], [-6.377, 0.0, -0.32], [-3.188, 0.0, -0.32], [-4.783, 2.761, -0.32], [0.0, 0.0, -0.32], [-1.594, 2.761, -0.32], [0.0, 1.841, 0.32], [-4.783, -0.92, 0.32], [-6.377, 1.841, 0.32], [-1.594, 4.602, 0.32], [-3.188, 1.841, 0.32], [0.0, 1.841, 2.277], [-4.783, -0.92, 2.277], [-6.377, 1.841, 2.277], [-1.594, 4.602, 2.277], [-3.188, 1.841, 2.277], [-6.377, 0.0, 2.917], [-3.188, 0.0, 2.917], [-4.783, 2.761, 2.917], [0.0, 0.0, 2.917], [-1.594, 2.761, 2.917], [-6.368, -0.004, 4.88], [-3.196, -0.006, 4.887], [-4.784, 2.772, 4.895], [-0.004, -0.003, 4.888], [-1.598, 2.76, 4.884], [0.006, 1.847, 5.48], [-4.785, -0.912, 5.528], [-6.375, 1.833, 5.485], [-1.602, 4.602, 5.497], [-3.193, 1.834, 5.484], [0.009, 1.855, 7.446], [-3.166, 0.018, 8.104], [-6.371, 1.823, 7.45], [-3.201, 1.82, 7.456], [-6.414, 0.017, 8.126], [-1.607, 4.598, 7.486], [-7.951, 2.772, 8.009], [-4.784, -0.895, 7.558], [-1.61, 2.729, 8.039], [-4.787, 2.745, 8.056], [-1.388, 4.419, 10.527], [-7.944, -2.764, 9.926], [-1.674, 2.66, 9.973], [-4.764, -0.983, 10.628], [-4.811, 2.75, 9.986], [-6.498, 0.007, 10.197], [-3.145, 0.008, 10.308], [-6.408, 2.023, 10.761], [-0.208, 1.7, 10.791], [-3.278, 2.011, 10.884], [-6.405, 0.096, 11.816], [-2.639, 0.067, 11.885], [-1.389, 1.07, 12.601], [-1.409, 4.688, 12.592], [-5.355, 1.193, 12.609], [-5.349, -0.885, 12.638], [-7.347, 1.582, 13.366], [-7.394, -1.173, 13.366], [-3.399, 1.548, 13.384], [-3.414, 4.349, 13.509], [-1.437, 1.553, 14.3], [-1.422, 4.338, 14.301], [-5.419, 1.584, 14.299], [-5.46, -1.185, 14.325], [-6.532, 2.95, 14.805], [-2.522, 2.94, 14.816], [-6.534, 0.211, 14.845], [-2.533, 0.185, 14.885], [-4.572, 2.949, 15.748], [-0.578, 0.18, 15.775], [-4.575, 0.189, 15.77], [-0.579, 2.941, 15.744], [-6.505, 2.949, 16.694], [-2.519, 0.186, 16.715], [-6.508, 0.196, 16.7], [-2.526, 2.945, 16.686], [-5.396, 1.572, 17.239], [-1.407, 4.314, 17.23], [-5.392, -1.191, 17.232], [-1.405, 1.577, 17.232], [-7.333, 1.575, 18.161], [-3.347, 4.326, 18.159], [-7.33, -1.186, 18.157], [-3.348, 1.57, 18.156], [-5.394, 1.582, 19.094], [-1.409, 4.324, 19.085], [-5.393, -1.196, 19.092], [-1.408, 1.574, 19.084], [-6.506, 2.955, 19.634], [-2.528, 0.189, 19.616], [-6.504, 0.192, 19.619], [-2.519, 2.949, 19.624], [-4.571, 2.956, 20.593], [-0.594, 0.189, 20.548], [-4.576, 0.195, 20.559], [-0.571, 2.95, 20.575]]}, "structure_relaxed_in_r2scan": {"lattice_angstrom": [[0.0, 5.523, 0.0], [-7.971, -2.761, 0.0], [-3.893, 0.179, 36.686]], "species": ["B", "B", "B", "B", "B", "B", "B", "B", "Os", "Os", "Os", "Os", "B", "B", "B", "B", "B", "B", "B", "B", "B", "N", "N", "N", "N", "N", "Ga", "Ga", "Ga", "Ga", "Ga", "N", "N", "N", "N", "N", "Ga", "Ga", "Ga", "Ga", "Ga", "N", "N", "N", "N", "N", "Ga", "Ga", "Ga", "Ga", "Ga", "N", "N", "N", "N", "N", "Ga", "Ga", "Ga", "Ga", "Ga", "N", "N", "N", "N", "N", "Ga", "Ga", "Ga", "Ga", "Ga", "N", "N", "N", "N", "N", "Ga", "Ga", "Ga", "Ga", "Ga", "N", "N", "N", "N", "N", "Ga", "Ga", "Ga", "Ga", "Ga", "N", "Ga", "N", "N", "Ga", "N", "Ga", "N", "Ga", "Ga", "Ga", "N", "N", "Ga", "N", "N", "N", "Ga", "Ga", "Ga", "B", "B", "B", "B", "B", "B", "Os", "Os", "Os", "Os", "B", "B", "B", "B", "B", "B", "B", "B", "Os", "Os", "Os", "Os", "B", "B", "B", "B", "B", "B", "B", "B", "Os", "Os", "Os", "Os", "B", "B", "B", "B", "B", "B", "B", "B", "Os", "Os", "Os", "Os"], "cartesian_positions_angstrom": [[-6.592, -0.009, -15.246], [-2.615, -0.006, -15.227], [-6.619, 2.75, -15.219], [-2.635, 2.758, -15.205], [-5.535, 1.356, -14.696], [-5.533, -1.378, -14.697], [-1.548, 4.148, -14.661], [-1.555, 1.367, -14.658], [-3.51, 4.124, -13.831], [-7.488, 1.372, -13.846], [-3.515, 1.397, -13.832], [-7.498, -1.399, -13.859], [-5.525, 1.359, -12.945], [-5.529, -1.392, -12.946], [-1.53, 4.172, -12.874], [-1.534, 1.358, -12.864], [-6.383, -0.024, -12.262], [-2.632, 0.006, -12.253], [-0.497, 0.003, -12.235], [-4.76, 2.741, -12.199], [-1.636, 2.77, -11.985], [-3.105, -0.004, -10.765], [-0.076, -0.002, -10.742], [-6.443, -0.01, -10.711], [-4.72, 2.751, -10.672], [-1.618, 2.769, -10.528], [-4.762, -0.893, -10.165], [-6.404, 1.858, -10.157], [-3.197, 1.786, -10.004], [-7.973, -0.957, -10.026], [-1.598, 4.605, -9.94], [-4.774, -0.904, -8.162], [-6.391, 1.853, -8.159], [-3.195, 1.825, -8.065], [-7.969, -0.931, -8.079], [-1.598, 4.602, -8.02], [-4.799, 2.776, -7.499], [-6.366, 0.013, -7.498], [-1.595, 2.744, -7.438], [-3.208, -0.008, -7.43], [-7.957, 2.758, -7.438], [-6.374, 0.005, -5.528], [-3.196, -0.003, -5.487], [-4.789, 2.767, -5.529], [0.005, -0.002, -5.492], [-1.595, 2.756, -5.491], [0.006, 1.843, -4.872], [-4.792, -0.923, -4.871], [-6.372, 1.839, -4.873], [-1.595, 4.601, -4.868], [-3.198, 1.844, -4.872], [0.0, 1.841, -2.917], [-4.783, -0.92, -2.917], [-6.377, 1.841, -2.917], [-1.594, 4.602, -2.917], [-3.188, 1.841, -2.917], [-6.377, 0.0, -2.277], [-3.188, 0.0, -2.277], [-4.783, 2.761, -2.277], [0.0, 0.0, -2.277], [-1.594, 2.761, -2.277], [-6.377, 0.0, -0.32], [-3.188, 0.0, -0.32], [-4.783, 2.761, -0.32], [0.0, 0.0, -0.32], [-1.594, 2.761, -0.32], [0.0, 1.841, 0.32], [-4.783, -0.92, 0.32], [-6.377, 1.841, 0.32], [-1.594, 4.602, 0.32], [-3.188, 1.841, 0.32], [0.0, 1.841, 2.277], [-4.783, -0.92, 2.277], [-6.377, 1.841, 2.277], [-1.594, 4.602, 2.277], [-3.188, 1.841, 2.277], [-6.377, 0.0, 2.917], [-3.188, 0.0, 2.917], [-4.783, 2.761, 2.917], [0.0, 0.0, 2.917], [-1.594, 2.761, 2.917], [-6.367, -0.002, 4.863], [-3.198, -0.002, 4.867], [-4.784, 2.778, 4.883], [-0.004, 0.001, 4.874], [-1.597, 2.763, 4.872], [0.01, 1.853, 5.493], [-4.784, -0.903, 5.546], [-6.375, 1.832, 5.495], [-1.608, 4.608, 5.505], [-3.195, 1.832, 5.496], [0.016, 1.864, 7.44], [-3.161, 0.025, 8.177], [-6.374, 1.822, 7.438], [-3.203, 1.822, 7.441], [-6.407, 0.022, 8.18], [-1.612, 4.608, 7.461], [-7.954, 2.773, 8.018], [-4.783, -0.885, 7.538], [-1.612, 2.738, 8.044], [-4.791, 2.752, 8.06], [-1.37, 4.39, 10.575], [-7.95, -2.768, 9.909], [-1.679, 2.656, 9.947], [-4.729, -1.004, 10.684], [-4.819, 2.751, 9.965], [-6.499, 0.01, 10.206], [-3.135, 0.01, 10.244], [-6.415, 2.056, 10.796], [-0.217, 1.695, 10.794], [-3.289, 2.003, 10.88], [-6.429, 0.107, 11.875], [-2.61, 0.103, 11.937], [-1.335, 1.058, 12.606], [-1.391, 4.677, 12.588], [-5.348, 1.21, 12.618], [-5.32, -0.882, 12.632], [-7.357, 1.604, 13.391], [-7.364, -1.17, 13.354], [-3.411, 1.562, 13.387], [-3.396, 4.368, 13.519], [-1.428, 1.539, 14.3], [-1.409, 4.306, 14.307], [-5.406, 1.568, 14.314], [-5.449, -1.199, 14.318], [-6.518, 2.952, 14.791], [-2.503, 2.922, 14.804], [-6.534, 0.187, 14.846], [-2.521, 0.185, 14.887], [-4.564, 2.913, 15.738], [-0.567, 0.148, 15.809], [-4.578, 0.158, 15.806], [-0.585, 2.917, 15.765], [-6.491, 2.937, 16.673], [-2.522, 0.177, 16.71], [-6.513, 0.177, 16.694], [-2.522, 2.936, 16.681], [-5.407, 1.556, 17.238], [-1.423, 4.302, 17.239], [-5.399, -1.22, 17.237], [-1.416, 1.559, 17.235], [-7.343, 1.566, 18.143], [-3.356, 4.329, 18.171], [-7.337, -1.205, 18.152], [-3.362, 1.572, 18.144], [-5.408, 1.56, 19.075], [-1.414, 4.311, 19.07], [-5.408, -1.216, 19.072], [-1.421, 1.558, 19.064], [-6.499, 2.936, 19.619], [-2.519, 0.181, 19.61], [-6.495, 0.176, 19.609], [-2.512, 2.935, 19.613], [-4.578, 2.931, 20.571], [-0.579, 0.168, 20.537], [-4.558, 0.171, 20.54], [-0.572, 2.931, 20.538]]}}, {"contact_face": "(001)", "contact_strains_percent": [2.1, -4.0], "area_angstrom2": 26.4, "formula": "B24Ga24N26Os12", "electron_barrier_eV": 0.87, "hole_barrier_eV": 2.29, "interface_energy_J_per_m2": 2.06, "rough_electron_barrier_at_the_opposite_face_eV": 0.11, "depth_of_the_deepest_atom_whose_bonding_differs_from_the_bulks_angstrom": 5.1, "k_mesh": [6, 6, 1], "largest_force_eV_per_angstrom": 0.098, "relaxation_settled": true, "thickest_mixed_layer_angstrom": 0.1, "contact_atoms": 36, "contact_atoms_over_3.6_angstrom_from_the_semiconductors": 22, "structure_from_the_learned_potential": {"lattice_angstrom": [[0.0, 5.523, 0.0], [-4.783, -2.761, 0.0], [0.07, 2.177, 34.901]], "species": ["B", "B", "B", "B", "Os", "Os", "Os", "Os", "B", "B", "B", "N", "N", "N", "Ga", "Ga", "Ga", "N", "N", "N", "Ga", "Ga", "Ga", "N", "N", "N", "Ga", "Ga", "Ga", "N", "N", "N", "Ga", "Ga", "Ga", "N", "N", "N", "Ga", "Ga", "Ga", "N", "N", "N", "Ga", "Ga", "Ga", "N", "N", "N", "Ga", "Ga", "Ga", "N", "Ga", "N", "Ga", "Ga", "N", "B", "N", "N", "B", "B", "B", "B", "Os", "Os", "Os", "Os", "B", "B", "B", "B", "B", "B", "B", "B", "Os", "Os", "Os", "Os", "B", "B", "B", "B"], "cartesian_positions_angstrom": [[-0.705, 4.013, -15.307], [-1.648, 0.126, -15.303], [-3.131, 2.615, -15.305], [-4.073, -1.279, -15.301], [-1.221, 2.104, -14.446], [-3.56, 0.632, -14.444], [-1.206, 4.811, -13.378], [-3.569, 3.446, -13.369], [-2.98, -0.362, -12.236], [-1.795, 3.106, -12.233], [-0.008, -0.007, -11.911], [-1.584, 2.765, -10.798], [-3.176, -0.001, -10.802], [0.002, -0.0, -10.496], [-3.125, 1.818, -10.073], [-4.765, -0.858, -10.069], [-1.616, 4.586, -10.007], [-3.166, 1.826, -8.136], [0.001, 1.866, -8.133], [-1.61, -0.931, -8.094], [-4.773, 2.766, -7.479], [-1.593, 2.755, -7.432], [-3.192, 0.004, -7.432], [-3.189, 0.001, -5.507], [0.004, 0.001, -5.536], [-1.593, 2.759, -5.507], [0.002, 1.837, -4.856], [-1.588, -0.917, -4.86], [-3.191, 1.844, -4.856], [0.0, 1.841, -2.917], [-1.594, -0.92, -2.917], [-3.188, 1.841, -2.917], [-3.188, 0.0, -2.277], [0.0, 0.0, -2.277], [-1.594, 2.761, -2.277], [-3.188, 0.0, -0.32], [0.0, 0.0, -0.32], [-1.594, 2.761, -0.32], [0.0, 1.841, 0.32], [-1.594, -0.92, 0.32], [-3.188, 1.841, 0.32], [0.0, 1.841, 2.277], [-1.594, -0.92, 2.277], [-3.188, 1.841, 2.277], [-3.188, 0.0, 2.917], [0.0, 0.0, 2.917], [-1.594, 2.761, 2.917], [-3.177, 0.009, 4.897], [-0.002, 0.017, 4.896], [-1.606, 2.728, 4.848], [0.007, 1.875, 5.485], [-1.593, -0.953, 5.603], [-3.204, 1.845, 5.508], [-0.087, 2.028, 7.514], [-1.695, 3.245, 7.743], [-3.284, 2.016, 7.596], [-3.4, 0.209, 8.352], [-4.97, -2.593, 7.948], [-1.645, 4.912, 8.917], [-1.89, 0.069, 10.24], [-1.192, 1.384, 10.455], [-3.44, 0.164, 10.389], [-1.667, 2.362, 11.416], [-3.111, -0.814, 11.481], [-4.017, 1.019, 11.442], [-0.513, 0.651, 11.513], [-1.135, 4.251, 12.317], [-3.501, 2.86, 12.422], [-1.11, 1.478, 13.619], [-3.512, 0.099, 13.588], [-0.656, 3.442, 14.387], [-1.58, 5.035, 14.384], [-3.038, 2.046, 14.419], [-3.968, 3.664, 14.425], [-0.654, 0.672, 15.55], [-3.042, -0.701, 15.544], [-3.976, 0.901, 15.546], [-1.579, 2.288, 15.554], [-3.505, 2.858, 16.393], [-1.116, 4.242, 16.381], [-3.521, 0.093, 17.634], [-1.125, 1.476, 17.635], [-3.974, 3.65, 18.488], [-1.589, 5.04, 18.484], [-3.052, 2.05, 18.49], [-0.667, 3.443, 18.485]]}, "structure_relaxed_in_r2scan": {"lattice_angstrom": [[0.0, 5.523, 0.0], [-4.783, -2.761, 0.0], [0.155, 2.146, 34.974]], "species": ["B", "B", "B", "B", "Os", "Os", "Os", "Os", "B", "B", "B", "N", "N", "N", "Ga", "Ga", "Ga", "N", "N", "N", "Ga", "Ga", "Ga", "N", "N", "N", "Ga", "Ga", "Ga", "N", "N", "N", "Ga", "Ga", "Ga", "N", "N", "N", "Ga", "Ga", "Ga", "N", "N", "N", "Ga", "Ga", "Ga", "N", "N", "N", "Ga", "Ga", "Ga", "N", "Ga", "N", "Ga", "Ga", "N", "B", "N", "N", "B", "B", "B", "B", "Os", "Os", "Os", "Os", "B", "B", "B", "B", "B", "B", "B", "B", "Os", "Os", "Os", "Os", "B", "B", "B", "B"], "cartesian_positions_angstrom": [[-0.698, 4.056, -15.412], [-1.605, 0.104, -15.417], [-3.152, 2.644, -15.411], [-4.055, -1.308, -15.41], [-1.227, 2.132, -14.58], [-3.524, 0.611, -14.566], [-1.183, 4.834, -13.418], [-3.581, 3.441, -13.408], [-2.9, -0.472, -12.194], [-1.866, 3.249, -12.182], [-0.002, -0.004, -11.934], [-1.593, 2.796, -10.763], [-3.158, -0.014, -10.768], [0.004, 0.004, -10.485], [-3.128, 1.822, -10.092], [-4.767, -0.857, -10.092], [-1.598, 4.603, -9.975], [-3.17, 1.827, -8.122], [-0.003, 1.865, -8.122], [-1.609, -0.928, -8.05], [-4.77, 2.77, -7.488], [-1.595, 2.75, -7.44], [-3.199, 0.006, -7.439], [-3.192, 0.003, -5.497], [0.005, 0.004, -5.526], [-1.594, 2.758, -5.498], [0.0, 1.837, -4.863], [-1.59, -0.917, -4.871], [-3.192, 1.844, -4.863], [0.0, 1.841, -2.917], [-1.594, -0.92, -2.917], [-3.188, 1.841, -2.917], [-3.188, 0.0, -2.277], [0.0, 0.0, -2.277], [-1.594, 2.761, -2.277], [-3.188, 0.0, -0.32], [0.0, 0.0, -0.32], [-1.594, 2.761, -0.32], [0.0, 1.841, 0.32], [-1.594, -0.92, 0.32], [-3.188, 1.841, 0.32], [0.0, 1.841, 2.277], [-1.594, -0.92, 2.277], [-3.188, 1.841, 2.277], [-3.188, 0.0, 2.917], [0.0, 0.0, 2.917], [-1.594, 2.761, 2.917], [-3.175, 0.019, 4.886], [-0.003, 0.015, 4.894], [-1.603, 2.719, 4.827], [0.012, 1.879, 5.488], [-1.596, -0.962, 5.593], [-3.202, 1.857, 5.528], [-0.03, 2.081, 7.492], [-1.642, 3.275, 7.744], [-3.254, 2.068, 7.598], [-3.344, 0.264, 8.364], [-4.87, -2.48, 8.091], [-1.584, 4.925, 8.87], [-1.806, 0.033, 10.249], [-1.073, 1.358, 10.38], [-3.373, 0.134, 10.353], [-1.572, 2.348, 11.341], [-3.038, -0.906, 11.392], [-3.953, 1.039, 11.368], [-0.375, 0.612, 11.425], [-1.06, 4.248, 12.241], [-3.39, 2.809, 12.383], [-1.021, 1.448, 13.556], [-3.428, 0.064, 13.53], [-0.576, 3.42, 14.352], [-1.494, 5.007, 14.347], [-2.946, 2.013, 14.398], [-3.88, 3.627, 14.403], [-0.559, 0.639, 15.497], [-2.958, -0.739, 15.494], [-3.892, 0.873, 15.495], [-1.49, 2.258, 15.501], [-3.414, 2.818, 16.369], [-1.036, 4.22, 16.346], [-3.421, 0.066, 17.566], [-1.02, 1.45, 17.566], [-3.873, 3.616, 18.463], [-1.499, 5.027, 18.45], [-2.945, 2.009, 18.457], [-0.571, 3.424, 18.455]]}}], "notes_on_the_results": {"notes": ["at electron barriers under 0.29 eV the Fermi level is inside r²SCAN's own conduction band, whose electrons may hold the barrier up", "the search could add or remove atoms at the chemical potentials given, as if from a reservoir, and the interface energy includes what that gained; had the two crystals been their only source, with pure elements left over, the same cells would give 2.40 J/m², or less if those elements reacted in turn"]}, "run_times": ["structure search with the learned potential PET-MAD, 3 runs (86 to 157 atoms): 525 to 1,114 s each on 16 vCPUs (AMD EPYC).", "r²SCAN relaxation in our DFT code, 3 runs (86 to 157 atoms): 135 to 337 s each on 16 vCPUs (AMD EPYC).", "r²SCAN single point in our DFT code (118 atoms): 454 s on 16 vCPUs (Intel Xeon).", "r²SCAN single point in our DFT code, 2 runs (86 to 157 atoms): 75 to 235 s each on 16 vCPUs (AMD EPYC)."]}